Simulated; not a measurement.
{"formula": "PbCl2", "space_group": "Pnma", "property": "relaxed structure and ground state", "method": {"name": "optB88-vdW", "program": "VASP 6.6.1", "in_general": "The crystal is relaxed with density functional theory in VASP, a plane-wave PAW code, using optB88-vdW, a nonlocal van der Waals functional, with spin. DFT starts from a learned potential's guess (PET-MAD or PET-OMat) where that lies near the starting structure, and from the starting structure too where the guess goes far. A few collinear magnetic orders are tried wherever a moment survives, and the relaxation keeps the starting symmetry unless such an order lowers it. All this is at 0 K, for perfectly ordered crystals, without zero-point energy, spin–orbit coupling or a Hubbard U. VASP gives the energies, forces and stresses, and our own optimiser moves the atoms and the cell, with the stress corrected for the finite cutoff.", "caveats": ["Spin–orbit coupling, which is left out, may narrow this gap. In our tests on 186 insulators with lead, pooled over methods from PBE and r²SCAN to hybrids and G₀W₀, it took 0.3 eV off the gap in the median, and up to 1.4."]}, "structure": {"cell": {"a": 7.626, "b": 4.554, "c": 9.144}, "sites": [["Pb", "4c", 0.2375, 0.25, 0.0957], ["Cl", "4c", 0.0191, 0.25, 0.8381], ["Cl", "4c", 0.142, 0.25, 0.4226]], "relaxed_in": "optB88-vdW", "starting_structure": "a measured one from the Crystallography Open Database", "before_relaxation": {"space_group": "Pnma", "cell": {"a": 7.608, "b": 4.525, "c": 9.03}, "sites": [["Pb", "4c", 0.2383, 0.25, 0.0956], ["Cl", "4c", 0.0232, 0.25, 0.837], ["Cl", "4c", 0.139, 0.25, 0.4258]]}}, "values": {"volume_Å3_per_atom": 26.46, "density_g_per_cm3": 5.82, "formation_energy_eV_per_atom": -1.41, "band_gap_eV": 3.78, "least_direct_gap_eV": 3.87, "magnetic_order": "none"}, "measured": ["Measured at an unlisted temperature: a = 7.608 Å, b = 4.525 Å and c = 9.030 Å (Wyckoff, Crystal Structures, volume 1, 1963; COD 9009195). The relaxed volume is 2.1% larger. In the measured cell, the relaxed fractional coordinates put every atom within 0.04 Å of its measured place."], "notes_on_the_results": {"notes": ["Relaxed PbCl₂: space group Pnma, 12 atoms in the primitive cell, 26.46 Å³ per atom, 5.82 g/cm³", "Neighbours: Pb has 7 Cl at 2.88 to 3.09 Å [2 more Cl at 3.68 Å]. Cl1 has 3 Pb (1 at 2.88 and 2 at 3.06 Å). Cl2 has 4 Pb (2 at 2.92, 1 at 3.08 and 1 at 3.09 Å).", "Formation energy: −1.410 eV per atom, from fcc Pb (space group Fm-3m) and Cl₂ molecules.", "Magnetism: no moments survive from a start with parallel spins.", "Band gap (optB88-vdW): 3.78 eV, indirect, from a point near k = (0.04, 0.45, 0.28) to a point near k = (0.38, 0.27, 0.02). The least direct gap is 3.87 eV, at a point near k = (0.36, 0.32, 0.02). Spin–orbit coupling, which is left out, may narrow this gap. In our tests on 186 insulators with lead, pooled over methods from PBE and r²SCAN to hybrids and G₀W₀, it took 0.3 eV off the gap in the median, and up to 1.4. Here k is in the reciprocal axes of the conventional cell."]}, "run_times": {"this_calculation": ["VASP, optB88-vdW single point (12 atoms, 16 k-points, spin-polarised, light settings): 66 s on 16 vCPUs (Intel Xeon).", "The learned potential PET-OMat, finite-difference Hessian to precondition DFT's relaxation, 2 runs (12 atoms): 8 to 13 s each on 4 vCPUs (AMD EPYC).", "VASP, optB88-vdW relaxation, 2 runs (12 atoms): 2.9 min (16 k-points, 4 steps) and 4.2 min (60 k-points, 3 steps) on 16 vCPUs.", "VASP, optB88-vdW single point with band energies (12 atoms, 45 k-points, bands at 228 k-points): 7.0 min on 16 vCPUs (AMD EPYC).", "Together these used 4.1 vCPU-hours."]}}